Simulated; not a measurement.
{"formula": "Ca3Ni2Pt7", "space_group": "R-3m", "property": "magnetic ground state among collinear orders", "method": {"name": "r²SCAN", "program": "dft", "known_error": "On metals of V to Ni other than oxides and halides in our tests, it told rightly whether a magnet has a net moment or is an antiferromagnet in 82 of 96, made strong magnets' net moments 14% too large on average, and gave moments to 13 of 22 that have no magnetic order. Its competing phases and elements may have used any of our builds. Put on one zero, their energies agreed within 0.13 meV per atom in nine of ten, but about one magnetic run in fifty ended in another state."}, "notes": ["The moments are spins alone, and a site's is that within a sphere whose radius is about 0.4 of its atom's shortest bond.", "A label such as Pt2 counts that element's sites, in the structure's order.", "The values with spin–orbit coupling rest on a further run, with no atom moved and the spins started along c. All the others leave it out.", "Plain r²SCAN's moments in the antiferromagnetic metals that we tested were about right where the measured ones are large, but 1 to 2 μB too high where those are about 2 μB or less. Plain r²SCAN also gives moments, small or large, to many metals that have no magnetic order."], "caution": "Some of these results are doubtful; see the notes after them.", "values": {"magnetic_order": "antiferromagnetic", "kind_of_order_is_decided_in_this_method": true, "net_moment_μB_per_formula_unit": 0.0, "site_moments_μB": {"Ni": [0.59, -0.59], "Pt2": [0.09, -0.09]}, "with_spin_orbit": {"sizes_of_spin_moments_μB": {"Ni": 0.57}}, "without_it_on_the_same_k_points": {"sizes_of_spin_moments_μB": {"Ni": 0.59}}, "list_of_orders": [{"order": "the ground state's order (spins opposed in none of the Ni–Ni pairs at 3.09 Å and all at 8.48 Å)", "energy_meV_per_magnetic_atom": -16.6}, {"order": "spins opposed in all of the Ni–Ni pairs at 3.09 Å and all at 8.48 Å", "energy_meV_per_magnetic_atom": -0.2}, {"order": "parallel spins", "energy_meV_per_magnetic_atom": 0}, {"order": "spins opposed in 1/3 of the Ni–Ni pairs at 3.09 Å and all at 8.48 Å (0.5 μB on Ni)", "energy_meV_per_magnetic_atom": 4.7}]}, "structure": {"cell": {"a": 5.357, "c": 25.411}, "sites": [["Ca", "3a", 0, 0, 0], ["Ca", "6c", 0, 0, 0.1405], ["Ni", "6c", 0, 0, 0.3325], ["Pt", "3b", 0, 0, 0.5], ["Pt", "18h", 0.1657, 0.8343, 0.2541]], "relaxed_in": "r²SCAN", "starting_structure": "a calculated one from the Open Quantum Materials Database"}, "ground_state": {"method": "r²SCAN", "program": "dft", "energy_above_hull_meV_per_atom": 23}, "notes_on_the_results": {"notes": ["By their coarse meshes of k-points, the list's energies can be several meV off.", "Spins are parallel out to 8.18 Å, and opposed in all of the Ni–Ni pairs at 8.51 Å and in all at 8.98 Å. The spins form alternating (001) layers, 8.5 Å apart.", "This is the lowest state found from nine collinear starts. The list's distances and energies, per Ni, are from rougher runs with fewer k-points, on the structure relaxed from parallel spins. With the two compared states relaxed and with the full k-points, this state lies 18.2 meV per Ni below parallel spins. The list leaves out further states, from +5.2 up."]}}